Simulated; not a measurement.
{"formula": "ScWN3", "space_group": "P2_1/m", "property": "point defect", "of": {"defect": "W on Sc's site"}, "method": {"name": "r²SCAN supercell at one k-point, searched from several starting structures in PBEsol, relaxed in VASP, given its energies by single points in our DFT code, corrected for its size, and set against HSE06's band edges", "program": "VASP 6.6.1 for the supercells' structures, with our DFT code for their energies, our DFT code for the band edges and the permittivity, and pydefect 0.10.1 for the correction", "known_error": "This sort of defect wasn't checked systematically, but donors' levels deeper than 0.1 eV were 0.4 eV from measured ones on average, and anion vacancies' 0.6 eV; formation energies were 0.5 eV off for Schottky and Frenkel pairs, nearly all in halides, and a like calculation of neutral oxygen vacancies was 0.8 eV off. All those tests but the oxygen vacancies' had VASP's energies for the supercells, and not our DFT code's. The cells weren't relaxed again in our DFT code, which would usually change the energies only slightly. A capture's relaxation and emission peak are more sensitive to that."}, "notes": ["Charges from +3 to −1 were calculated, in a supercell of 80 atoms whose images lie 10.6 Å apart. There, at one mean-value k-point, away from Γ, VASP relaxed 19 defect structures with PBEsol, and then, with r²SCAN, the best at each charge that the defect held. A relaxation stops, often at its first step in the second functional, once it is predicted to gain under 4 meV more in the first or 8 meV in the second, and that gain is counted. One that runs out of steps may have up to 50 meV left. The size correction (after Kumagai and Oba) uses a static permittivity of 14 to 24 by axis.", "Where W has a partly filled d or f shell, its levels are less sure, since r²SCAN misplaces such a shell.", "The remaining notes are on the crystal's structure and ground state.", "The gap in r²SCAN is typically 20 to 30% too narrow, by our tests."], "caution": "Some of these results are doubtful; see the notes after them.", "structure": {"cell": {"a": 5.319, "b": 3.466, "c": 7.907, "beta": 107.91}, "sites": [["Sc", "2e", 0.0291, 0.25, 0.3276], ["W", "2e", 0.4823, 0.25, 0.8165], ["N", "2e", 0.2062, 0.25, 0.606], ["N", "2e", 0.6291, 0.25, 0.1129], ["N", "2e", 0.783, 0.25, 0.759]], "relaxed_in": "r²SCAN", "starting_structure": "a calculated one from the Open Quantum Materials Database"}, "values": {"host_band_gap_eV": 2.58, "stable_charges": [3, 2, 1, -1], "transition_levels": [{"charges": "+3/+2", "above_valence_band_eV": 1.62, "below_conduction_band_eV": 0.96}, {"charges": "+2/+1", "above_valence_band_eV": 1.81, "below_conduction_band_eV": 0.77}, {"charges": "+1/-1", "above_valence_band_eV": 2.29, "below_conduction_band_eV": 0.3}], "formation_energy_with_fermi_level_at_valence_band_top_eV": {"+3": -3.73, "+2": -2.11, "+1": -0.3, "0": 2.1, "-1": 4.28}, "formation_energy_with_fermi_level_in_mid_gap_eV": 0.15, "growth_for_these_energies": {"chemical_potentials_from_elements_at_0_K_eV": {"W": -1.4, "Sc": -4.36}, "in_equilibrium_with": ["solid ScN from the Materials Project", "solid W₂N₃ from the Materials Project"]}, "unpaired_electrons": {"+3": 0, "+2": 1, "+1": 2, "-1": 0}, "capture_of_a_carrier": {"charge_before": 2, "captures": "hole", "zero_phonon_line_eV": 1.62, "relaxation_energy_eV": 0.26, "mean_phonon_energy_meV": 78, "huang_rhys_factor": null, "classical_barrier_to_nonradiative_capture_eV": null, "emission_peak_if_radiative_eV": 1.37, "emission_width_at_300_K_eV": 0.35}}, "ground_state": {"method": "r²SCAN", "program": "our DFT code", "energy_above_hull_meV_per_atom": 4, "magnetic_order": "none"}, "notes_on_the_results": {"notes": ["Aligned by the mean electrostatic potential, HSE06's valence-band top lies 0.43 eV below r²SCAN's, and its conduction-band bottom 0.34 eV above r²SCAN's, whose gap is 1.81 eV with the supercell's settings. These values leave out spin–orbit coupling, which hardly changes the ground state's gap. Unless it is said below, a deep level stays put while those edges move, so its depth changes by that edge's shift.", "The formation energies and levels are from single points in our DFT code with r²SCAN, at the same k-point, on the structures that VASP relaxed: the perfect cell's and the defect's at charges of +3, +2, +1, 0 and −1. The elements' energies are our DFT code's too, as the chemical potentials are. The structures, the spins, the orbitals that decide which states count and the relaxation that follows a capture are VASP's. So are r²SCAN's own gap and band edges above.", "The level (+1/−1) takes more than one electron at once (negative U), and there the charge 0 lies 0.11 eV higher.", "At a charge of +3, it has 6 N at 1.81 to 2.38 Å, where Sc had 6 N at 2.11 to 2.29 Å. At a charge of +2, with one unpaired electron and 56% of the atoms' spin on two W, it has 6 N at 1.82 to 2.38 Å, where Sc had 6 N at 2.11 to 2.29 Å. At a charge of +1, with two unpaired electrons and 46% of the atoms' spin on one W, it has 6 N at 1.89 to 2.24 Å, where Sc had 6 N at 2.11 to 2.29 Å. At a charge of −1, it has 6 N at 2.01 to 2.32 Å, where Sc had 6 N at 2.11 to 2.29 Å, and lies 0.5 Å off the site.", "By these energies the crystal can't form from N₂ at 1000 K and 1 bar (−1.03 eV for N), so, of the growths that its competing phases allow, the one that needs the least of that gas is taken, whether or not it is the best. These energies put the crystal 3 meV per atom above its competing phases of other formulas, which is within the functional's error, so it is taken as level with them, which narrows the chemical potentials' range or fixes them.", "At a charge of +2 the defect can capture a hole from the valence-band top, which frees 1.62 eV. The atoms then move, by 1.0 amu^½ Å in mass-weighted distance, and give 0.26 eV to phonons, so the emission peaks at 1.37 eV. Of that relaxation, 0.14 eV is the correction for the cell's size, mostly for the ions' polarisation beyond it. The motion and its forces are only those within the cell. By the forces that set off that motion, the phonons' mean energy is 78 meV. That makes the band 0.33 eV wide at half its height in the cold, and 0.35 eV at 300 K. The classical barrier to capture and the Huang–Rhys factor are too sensitive to the small forces that were left on the initial structure to be given. Any error in HSE06's gap passes into these energies. Stiff modes rule the phonons' mean energy, so a Huang–Rhys factor made from it would be a lower bound. This isn't the light of a transition within W's own d or f shells, which wasn't calculated. In our tests in GaN, this method's emission peaks were 0.15 to 0.9 eV too low.", "With the Fermi level less than 1.24 eV above the valence-band top its energy is below zero, so it would form until it had pushed the Fermi level back.", "The charge +2 is stable by only 0.10 eV, which is within this method's error, so it may not be stable at all. Each charge's spin was chosen at a k-point that splits degenerate levels, and in PBEsol unless another came close there, so a higher one may be the true one. Only the nearest neighbours are listed, so longer bonds may be left out. HSE06 often makes so wide a gap too narrow, by a few tenths of an eV or, in the widest, by over 2 eV, so levels may lie further from one edge or both than is given, and one just inside the true gap may be missed. The edges' error also passes into the formation energies of charged states, and of those with a shallow or localised carrier."]}, "run_times": {"this_property": ["Our DFT code, r²SCAN single point (10 atoms, 72 k-points): 7 s on 4 vCPUs (AMD EPYC).", "Our DFT code, HSE06 single point with band energies (10 atoms, 72 k-points, bands at 4 k-points): 72 s on 16 vCPUs (AMD EPYC).", "Our DFT code, r²SCAN single point with band energies (10 atoms, 150 k-points, bands at 4 k-points): 8 s on 4 vCPUs (AMD EPYC).", "Our DFT code, r²SCAN DFPT Γ-point phonons, permittivity and Born charges with their ground state (10 atoms, 120 k-points, further k-points of its own for the field's response): 31 s on 16 vCPUs (AMD EPYC).", "pydefect, finite-size charge corrections, 23 runs: 2 to 3 s each on 4 vCPUs, summing to 51 s.", "Our DFT code, r²SCAN single point, 6 runs (80 atoms, 1 k-point): from 31 s (charged cell) to 70 s (spin-polarised) on 4 vCPUs (Intel Xeon), summing to 5.0 min.", "Its runs, timed or not, include those on the perfect crystal, and any on an element, but not those behind its hull of competing phases."]}}